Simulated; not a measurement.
{"formula": "ZnAl2O4", "space_group": "Fd-3m", "property": "relaxed structure and ground state", "method": {"name": "vdW-DF3-opt2", "program": "VASP 6.6.1", "in_general": "The crystal is relaxed with density functional theory in VASP, a plane-wave PAW code, using vdW-DF3-opt2, a nonlocal van der Waals functional, with spin. DFT starts from a learned potential's guess (PET-MAD or PET-OMat) where that lies near the starting structure, and from the starting structure too where the guess goes far. A few collinear magnetic orders are tried wherever a moment survives, and the relaxation keeps the starting symmetry unless such an order lowers it. All this is at 0 K, for perfectly ordered crystals, without zero-point energy, spin–orbit coupling or a Hubbard U. VASP gives the energies, forces and stresses, and our own optimiser moves the atoms and the cell, with the stress corrected for the finite cutoff."}, "structure": {"origin_choice": 2, "cell": {"a": 8.121}, "sites": [["Zn", "8a", 0.125, 0.125, 0.125], ["Al", "16d", 0.5, 0.5, 0.5], ["O", "32e", 0.2641, 0.2641, 0.2641]], "relaxed_in": "vdW-DF3-opt2", "starting_structure": "a measured one from the Crystallography Open Database", "before_relaxation": {"space_group": "Fd-3m", "origin_choice": 2, "cell": {"a": 8.085}, "sites": [["Zn", "8a", 0.125, 0.125, 0.125], ["Al", "16d", 0.5, 0.5, 0.5], ["O", "32e", 0.2644, 0.2644, 0.2644]]}}, "values": {"volume_Å3_per_atom": 9.56, "density_g_per_cm3": 4.55, "formation_energy_eV_per_atom": -2.842, "band_gap_eV": 4.01, "least_direct_gap_eV": 4.01, "magnetic_order": "none"}, "measured": ["Measured at an unlisted temperature: a = 8.085 Å (Popovic et al., American Mineralogist, 2009; COD 9013642). The relaxed volume is 1.3% larger. In the measured cell, the relaxed fractional coordinates put every atom within 0.01 Å of its measured place."], "notes_on_the_results": {"notes": ["Relaxed ZnAl₂O₄: space group Fd-3m, 14 atoms in the primitive cell, 9.56 Å³ per atom, 4.55 g/cm³", "Neighbours: Zn has 4 O at 1.96 Å [ZnO₄ tetrahedron]. Al has 6 O at 1.92 Å [AlO₆ octahedron, angles 83 to 97°]. O has 3 Al at 1.92 Å and 1 Zn at 1.96 Å. The shortest Al–Al distance is 2.87 Å, Zn–Al 3.37 Å and Zn–Zn 3.52 Å.", "Formation energy: −2.842 eV per atom, from hcp Zn (space group P6_3/mmc), fcc Al (space group Fm-3m) and O₂ molecules.", "Magnetism: no moments survive from a start with parallel spins.", "Band gap (vdW-DF3-opt2): 4.01 eV, direct, at Γ."]}, "run_times": {"this_calculation": ["VASP, vdW-DF3-opt2 single point, 2 runs (14 atoms): 45 s (4×4×4 k-mesh, spin-polarised, light settings) and 57 s (6×6×6 k-mesh) on 16 vCPUs (AMD EPYC).", "The learned potential PET-OMat, finite-difference Hessian to precondition DFT's relaxation (14 atoms): 8 s on 4 vCPUs (Intel Xeon).", "VASP, vdW-DF3-opt2 relaxation (14 atoms, 4×4×4 k-mesh, 3 steps): 76 s on 16 vCPUs (Intel Xeon).", "VASP, vdW-DF3-opt2 single point with band energies (14 atoms, 4×4×4 k-mesh, bands at 52 k-points): 78 s on 16 vCPUs (AMD EPYC).", "Together these used 69 vCPU-minutes."]}}